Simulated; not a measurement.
{"layers_of": "EtCp", "formula": "C7H9", "series": "Only the coverage changes.", "abbreviations": {"EtCp": "ethylcyclopentadienyl, C7H9"}, "face": "RuAl(110)", "about": "Part of a network of reactions for the thermal atomic layer deposition of RuAl on itself. The slab was cut from the crystal at rev-vdW-DF2's lattice (a = 2.993 Å), and is 6.3 Å thick, with its lowest 50% of atoms held and Al and Ru outermost. In rev-vdW-DF2 its surface energy is 42% above that of the lowest face that was tried, (100), at chemical potentials midway between those of the film's equilibria with its two neighbouring solids. In rev-vdW-DF2's tests of this slab with Cl, CO and an adatom, a finer k-mesh than the energies' moved an energy of adsorption by up to 0.007 eV (0.4%), a wider cell (where the site was the same) by 0.01 eV (0.6%), and more held layers by 0.05 eV (2.7%), where the percentages are of those energies' mean size. The clean slab has no moment in rev-vdW-DF2, but r²SCAN+rVV10 has a magnetic state that is 1 meV an atom lower, which isn't used.", "method": "Plane-wave PAW DFT in our DFT code. rev-vdW-DF2 made the structures and vibrations, from starts that learned potentials proposed, and r²SCAN+rVV10, optB88-vdW and RPBE are single points on those structures. optB88-vdW is close kin to rev-vdW-DF2, so their agreement shows little. RPBE has no dispersion, so it binds large fragments too weakly, to the slab and to each other. A star marks what is adsorbed. Energies are electronic, with no zero-point energy unless they say so. PET-MAD ran with D3 dispersion. The slab is Al56Ru56, with its lowest 56 atoms held, in a cell of 1.77 nm² by 27.5 Å, with a dipole correction. Its k-mesh is 2×2 shifted for structures and 3×3 shifted for energies, which are extrapolated from a Gaussian smearing of 0.2 eV. Each energy had a search for lower electronic states. rev-vdW-DF2's also tested for a magnet, and the other methods have spin only where it found one. Each layer is the lowest that was found with every copy whole and touching the slab, and with no atom of the slab over about 1.8 Å from its site. It has to repeat with the cell, so an order that doesn't fit is missed. Copies may not come within bonding distance, of about 1.25 single bonds, except by metal, Si or B atoms, or as bare P. Nothing here tests a layer against breaking up, or against a compound of the film. The cell holds only a few copies, and some counts can't pack evenly in it. So where the binding jumps, and by how much, depends on the cell as well as on the ligand. ", "known_errors": ["Against 9 binding energies of H, O and small molecules on Ru, Rh and Ir, derived from measurements, the mean absolute error was 0.33 eV (29% of the mean size) in rev-vdW-DF2, 0.49 (43%) in r²SCAN+rVV10, 0.33 (29%) in optB88-vdW and 0.29 (25%) in RPBE. In rev-vdW-DF2, all of them were too strong. RPBE's error is mostly that of NH₃ and two alkanes, which it binds too weakly or not at all. In rev-vdW-DF2, 7 differences between them of over 0.2 eV (0.61 on average) were 25% off, and 100% had the right sign. So rev-vdW-DF2 missed our pass mark (0.2 eV and 25%, with differences under 50% off and 85% right in sign). Trends between faces are barely tested. No measured case had a halogen, a precursor or a large ligand, or was on Mo or a compound.", "Against the 7 densest layers seen in vacuum on Ru and Rh, the mean absolute error was 0.10 of a layer (17% of the mean size) in rev-vdW-DF2, 0.14 (23%) in r²SCAN+rVV10, 0.10 (17%) in optB88-vdW and 0.08 (14%) in RPBE. Ours end where one more molecule binds by under 30 kT, partly at assumed temperatures, and Cl's and Br's were 56% and 31% too dense in rev-vdW-DF2, though slow sticking may limit the measured ones. Against 2 measured falls of binding with coverage on Ru, the mean absolute error was 0.18 eV (41% of the mean size) in rev-vdW-DF2, 0.15 (34%) in r²SCAN+rVV10, 0.18 (40%) in optB88-vdW and 0.07 (16%) in RPBE. So rev-vdW-DF2 met our pass mark (20% in the layers, and 0.2 eV and 50% in the falls). No measured case was of a large ligand, or on Mo or a compound.", "For 42 random fragments and faces, a search twice as long from another seed differed by 0.010 eV a copy on average over 216 counts (4% of their mean change with coverage), and 0.24 at worst, where no atom of the slab had moved by over 0.8 Å. Where one had, it was 0.037 eV a copy on average over 69 counts (11% of their mean change with coverage), and 0.23 at worst.", "In 54 random cases with no spin in the narrower cells, VASP's r²SCAN+rVV10 gave the changes in a copy's mean energy with coverage within 0.011 eV of this program's on average (2.4% of their mean size), and 0.05 eV at worst."], "search": "At each count the learned potential PET-MAD began 48 to 96 relaxations, of ordered and random arrangements and of changes to the lowest. Another learned potential also ranked the lowest, with short anneals. DFT relaxed up to 5 of each count, and a lower one may exist.", "reaction": "7 CH4(g) → (EtCp)* + 9.5 H2(g)", "how_to_read": "A further copy's energy is the mean for those added since the row before. Structures have z from the clean slab's highest atom, and leave out H. Distances between copies leave out H.", "clean_face_in_rev-vdW-DF2": {"sides_Å": [[14.66, 0.0], [-4.89, 12.1]], "repeats_of_its_smallest_cell": 14, "work_function_eV": 4.91, "highest_atoms_Å": "Al 8.55 8.64 -2.13; Al 11.00 5.18 -2.13; Al 13.44 1.73 -2.13; Al 6.11 6.91 -2.13; Al 8.55 3.46 -2.13; Al 11.00 0.00 -2.13; Al 1.22 8.64 -2.13; Al 3.66 5.18 -2.13; Al 6.11 1.73 -2.13; Al 3.66 10.37 -2.13; Al -1.22 6.91 -2.13; Al 1.22 3.46 -2.13; Al 3.67 0.00 -2.13; Al -3.67 10.37 -2.13; Ru 6.11 9.50 -2.13; Ru 8.55 6.05 -2.13; Ru 11.00 2.59 -2.13; Ru 3.67 7.78 -2.13; Ru 6.11 4.32 -2.13; Ru 8.55 0.86 -2.13; Ru -1.22 9.50 -2.13; Ru 1.22 6.05 -2.13; Ru 3.67 2.59 -2.13; Ru 1.22 11.23 -2.13; Ru 11.00 7.78 -2.13; Ru -1.22 4.32 -2.13; Ru 1.22 0.86 -2.13; Ru 8.55 11.23 -2.13; Al 7.33 10.37 0.00; Al 9.77 6.91 0.00; Al 12.22 3.46 0.00; Al 4.89 8.64 0.00; Al 7.33 5.19 0.00; Al 9.78 1.73 0.00; Al 0.00 10.37 0.00; Al 2.44 6.91 0.00; Al 4.89 3.46 0.00; Al 7.33 0.00 0.00; Al -2.45 8.64 0.00; Al 0.00 5.18 0.00; Al 2.44 1.73 0.00; Al 0.00 0.00 0.00; Ru 7.33 7.78 -0.03; Ru 9.77 4.32 -0.03; Ru 12.22 0.87 -0.04; Ru 4.88 6.05 -0.04; Ru 7.33 2.59 -0.03; Ru 4.89 11.23 -0.03; Ru 0.00 7.78 -0.04; Ru 2.45 4.32 -0.03; Ru 4.89 0.86 -0.04; Ru 2.44 9.51 -0.03; Ru -2.44 6.05 -0.03; Ru 0.00 2.59 -0.03; Ru -2.44 11.23 -0.04; Ru 9.77 9.50 -0.03"}, "layers": [{"copies": 1, "per_nm²": 0.6, "each_further_copy_eV": {"rev-vdW-DF2": 5.16, "r²SCAN+rVV10": 5.85, "optB88-vdW": 5.3, "RPBE": 7.62, "range": "2.46 eV, 41% of their mean size (0.69 eV without RPBE)", "signs": "agree"}, "in_rev-vdW-DF2": {"copies_by_their_bonds": {"C to 1 Al and 1 Ru (×2); C to 1 Ru (×3)": 1}, "bonds_to_the_slab_Å": {"C–Al": "2.41 to 2.48", "C–Ru": "2.12 to 2.34"}, "mean_bader_charge_e": -0.72, "work_function_eV": 4.34, "largest_move_of_a_slab_atom_Å": 0.25, "structure_Å": "C 9.90 -0.11 3.00; C 11.40 -0.11 3.23; C 12.25 0.74 2.33; C 13.65 0.44 2.05; C 14.47 1.69 2.09; C 13.53 2.79 2.07; C 12.15 2.17 2.08"}}, {"copies": 2, "per_nm²": 1.1, "each_further_copy_eV": {"rev-vdW-DF2": 5.16, "r²SCAN+rVV10": 5.83, "optB88-vdW": 5.28, "RPBE": 7.57, "range": "2.41 eV, 40% of their mean size (0.67 eV without RPBE)", "signs": "agree"}, "mean_of_all_copies_eV": {"rev-vdW-DF2": 5.16, "r²SCAN+rVV10": 5.84, "optB88-vdW": 5.29, "RPBE": 7.6}, "in_rev-vdW-DF2": {"copies_by_their_bonds": {"C to 1 Al and 1 Ru (×2); C to 1 Ru (×3)": 1, "C to 1 Al and 1 Ru (×3); C to 1 Ru (×2)": 1}, "bonds_to_the_slab_Å": {"C–Al": "2.40 to 2.52", "C–Ru": "2.12 to 2.34"}, "to_the_nearest_other_copy_Å": "3.38", "mean_bader_charge_e": -0.79, "work_function_eV": 3.99, "largest_move_of_a_slab_atom_Å": 0.25, "structure_Å": "C 8.23 3.07 4.62; C 8.37 3.37 3.12; C 7.38 2.60 2.30; C 5.99 2.97 2.07; C 5.12 1.74 2.08; C 6.02 0.61 2.04; C 7.42 1.18 2.02; C -2.29 1.62 3.04; C -0.78 1.62 3.24; C 0.05 2.50 2.33; C -0.10 3.92 2.06; C 1.26 4.58 2.05; C 2.24 3.51 2.09; C 1.44 2.23 2.05"}}, {"copies": 3, "per_nm²": 1.7, "each_further_copy_eV": {"rev-vdW-DF2": 5.2, "r²SCAN+rVV10": 5.87, "optB88-vdW": 5.3, "RPBE": 7.83, "range": "2.63 eV, 43% of their mean size (0.67 eV without RPBE)", "signs": "agree"}, "mean_of_all_copies_eV": {"rev-vdW-DF2": 5.17, "r²SCAN+rVV10": 5.85, "optB88-vdW": 5.29, "RPBE": 7.67}, "in_rev-vdW-DF2": {"copies_by_their_bonds": {"C to 1 Al and 1 Ru (×2); C to 1 Ru (×3)": 2, "C to 1 Al and 1 Ru (×3); C to 1 Ru (×2)": 1}, "bonds_to_the_slab_Å": {"C–Al": "2.41 to 2.50", "C–Ru": "2.11 to 2.34"}, "to_the_nearest_other_copy_Å": "3.38 to 4.06", "mean_bader_charge_e": -0.8, "work_function_eV": 3.65, "largest_move_of_a_slab_atom_Å": 0.28, "structure_Å": "C -2.26 1.51 3.02; C -0.76 1.60 3.25; C 0.05 2.48 2.34; C -0.12 3.90 2.07; C 1.23 4.58 2.04; C 2.22 3.52 2.09; C 1.45 2.24 2.06; C 5.01 6.85 3.06; C 6.51 6.85 3.28; C 7.36 7.68 2.35; C 7.26 9.10 2.08; C 8.64 9.73 2.08; C 9.58 8.63 2.11; C 8.76 7.38 2.08; C 8.14 3.10 4.65; C 8.41 3.26 3.15; C 7.38 2.55 2.31; C 6.01 2.96 2.09; C 5.11 1.75 2.09; C 5.98 0.59 2.05; C 7.39 1.13 2.03"}}, {"copies": 4, "per_nm²": 2.3, "each_further_copy_eV": {"rev-vdW-DF2": 5.63, "r²SCAN+rVV10": 6.25, "optB88-vdW": 5.72, "RPBE": 8.57, "range": "2.94 eV, 45% of their mean size (0.62 eV without RPBE)", "signs": "agree"}, "mean_of_all_copies_eV": {"rev-vdW-DF2": 5.29, "r²SCAN+rVV10": 5.95, "optB88-vdW": 5.4, "RPBE": 7.9}, "in_rev-vdW-DF2": {"copies_by_their_bonds": {"C to 1 Al and 1 Ru (×2); C to 1 Ru (×3)": 2, "C to 1 Al and 1 Ru (×3); C to 1 Ru (×2)": 1, "C to 1 Al and 1 Ru (×2); C to 1 Ru (×3); H to 1 Ru": 1}, "bonds_to_the_slab_Å": {"C–Al": "2.33 to 2.55", "C–Ru": "2.10 to 2.36", "H–Ru": "2.01"}, "to_the_nearest_other_copy_Å": "3.14 to 3.71", "mean_bader_charge_e": -0.85, "work_function_eV": 3.48, "largest_move_of_a_slab_atom_Å": 0.29, "structure_Å": "C 2.67 10.29 3.13; C 4.18 10.19 3.27; C 5.02 11.03 2.34; C 5.01 12.47 2.13; C 6.44 12.98 2.09; C 7.29 11.82 2.00; C 6.37 10.63 1.98; C -0.22 12.77 2.91; C -1.70 12.57 3.19; C -2.43 11.58 2.32; C -2.09 10.21 2.04; C -3.35 9.38 1.96; C -4.48 10.31 2.06; C -3.84 11.67 2.04; C 0.80 4.01 3.48; C 1.48 5.33 3.14; C 2.62 5.25 2.15; C 3.52 6.47 2.07; C 4.89 6.10 2.33; C 4.94 4.68 2.07; C 3.53 4.13 2.08; C 8.98 5.41 4.49; C 8.56 5.16 3.04; C 9.75 5.12 2.10; C 10.65 3.99 2.06; C 12.06 4.54 2.07; C 12.00 5.96 2.32; C 10.63 6.32 2.02"}}, {"copies": 5, "per_nm²": 2.8, "each_further_copy_eV": {"rev-vdW-DF2": 6.71, "r²SCAN+rVV10": 7.53, "optB88-vdW": 6.71, "RPBE": 9.81, "range": "3.10 eV, 40% of their mean size (0.82 eV without RPBE)", "signs": "agree"}, "mean_of_all_copies_eV": {"rev-vdW-DF2": 5.57, "r²SCAN+rVV10": 6.27, "optB88-vdW": 5.66, "RPBE": 8.28}, "in_rev-vdW-DF2": {"copies_by_their_bonds": {"C to 1 Al and 1 Ru (×2); C to 1 Ru (×3)": 2, "C to 1 Al and 1 Ru (×3); C to 1 Ru (×2)": 2, "C to 1 Ru (×3)": 1}, "bonds_to_the_slab_Å": {"C–Al": "2.31 to 2.54", "C–Ru": "2.08 to 2.46"}, "to_the_nearest_other_copy_Å": "3.01 to 3.18", "mean_bader_charge_e": -0.81, "work_function_eV": 3.54, "largest_move_of_a_slab_atom_Å": 0.26, "structure_Å": "C 6.89 -0.54 4.35; C 6.63 -0.74 2.85; C 6.27 0.56 2.15; C 7.18 1.75 2.05; C 6.37 2.93 1.97; C 4.95 2.46 1.96; C 4.93 1.06 2.27; C 4.27 7.80 4.44; C 3.94 7.72 2.94; C 5.14 7.30 2.11; C 5.62 5.93 2.09; C 7.10 6.01 2.01; C 7.54 7.34 2.30; C 6.38 8.17 2.14; C -0.99 6.62 3.64; C 0.40 6.40 3.04; C 0.70 4.99 2.69; C -0.23 3.96 2.59; C 0.41 2.72 2.17; C 1.83 3.06 2.00; C 2.01 4.47 2.29; C 10.28 2.68 4.20; C 10.57 2.78 2.70; C 10.87 1.44 2.07; C 9.84 0.33 1.98; C 10.52 -0.92 2.06; C 11.98 -0.60 2.05; C 12.15 0.81 2.30; C -3.47 11.22 4.75; C -2.63 11.77 3.59; C -2.99 11.11 2.26; C -4.45 11.00 1.99; C -4.86 9.62 2.22; C -3.68 8.83 1.99; C -2.48 9.77 2.00"}}, {"copies": 7, "per_nm²": 3.9, "each_further_copy_eV": {"rev-vdW-DF2": 6.94, "r²SCAN+rVV10": 7.65, "optB88-vdW": 6.97, "RPBE": 10.0, "range": "3.06 eV, 39% of their mean size (0.71 eV without RPBE)", "signs": "agree"}, "mean_of_all_copies_eV": {"rev-vdW-DF2": 5.96, "r²SCAN+rVV10": 6.66, "optB88-vdW": 6.04, "RPBE": 8.77}, "in_rev-vdW-DF2": {"copies_by_their_bonds": {"C to 1 Al and 1 Ru (×3); C to 1 Ru (×2)": 4, "C to 1 Al and 2 Ru; C to 1 Ru (×2); H to 1 Al": 1, "C to 1 Al and 1 Ru (×2); C to 1 Ru (×3)": 1, "C to 1 Al and 2 Ru; C to 1 Ru (×2)": 1}, "bonds_to_the_slab_Å": {"C–Al": "2.25 to 2.54", "C–Ru": "2.08 to 2.46", "H–Al": "2.03"}, "to_the_nearest_other_copy_Å": "2.95 to 3.23", "mean_bader_charge_e": -0.89, "work_function_eV": 3.48, "largest_move_of_a_slab_atom_Å": 0.33, "structure_Å": "C 6.62 2.20 5.34; C 6.46 3.41 4.41; C 7.48 3.45 3.31; C 7.70 2.42 2.30; C 9.05 2.66 1.75; C 9.47 3.99 2.24; C 8.50 4.37 3.24; C 2.71 4.52 4.88; C 1.98 4.09 3.60; C 2.71 4.56 2.37; C 4.01 4.03 1.98; C 5.02 5.13 1.91; C 4.28 6.35 1.95; C 2.84 5.96 1.98; C 12.26 6.97 4.70; C 11.47 6.41 3.51; C 12.23 6.63 2.19; C 13.22 5.63 1.95; C 14.56 6.28 1.92; C 14.40 7.69 2.21; C 12.98 7.92 1.99; C 7.54 7.92 4.84; C 6.68 7.59 3.60; C 7.44 7.98 2.35; C 8.67 7.32 1.93; C 9.77 8.35 1.83; C 9.14 9.62 1.96; C 7.67 9.37 2.00; C 1.93 9.03 5.35; C 1.65 10.24 4.44; C 2.66 10.38 3.35; C 2.91 9.36 2.33; C 4.23 9.66 1.75; C 4.59 11.01 2.21; C 3.62 11.36 3.23; C -2.15 11.76 4.69; C -2.87 11.35 3.40; C -2.07 11.71 2.16; C -0.89 10.88 1.87; C 0.32 11.77 1.90; C -0.10 13.10 2.19; C -1.53 13.10 1.99; C 12.24 1.54 4.84; C 11.54 0.86 3.65; C 12.30 1.16 2.38; C 13.53 0.50 2.04; C 14.65 1.50 1.91; C 14.02 2.79 1.95; C 12.54 2.53 1.95"}}, {"copies": 8, "per_nm²": 4.5, "each_further_copy_eV": {"rev-vdW-DF2": 9.92, "r²SCAN+rVV10": 11.27, "optB88-vdW": 9.16, "RPBE": 10.82, "range": "2.11 eV, 21% of their mean size (2.11 eV without RPBE)", "signs": "agree"}, "mean_of_all_copies_eV": {"rev-vdW-DF2": 6.46, "r²SCAN+rVV10": 7.24, "optB88-vdW": 6.43, "RPBE": 9.02}, "in_rev-vdW-DF2": {"copies_by_their_bonds": {"C to 1 Al and 1 Ru (×3); C to 1 Ru (×2)": 2, "C to 1 Ru": 2, "C to 1 Al and 1 Ru; C to 1 Ru (×2)": 1, "C to 1 Ru; H to 1 Ru": 1, "C to 1 Al and 1 Ru; C to 1 Ru; H to 1 Ru": 1, "C to 1 Al and 1 Ru (×2); C to 1 Ru (×3)": 1}, "bonds_to_the_slab_Å": {"C–Al": "2.17 to 2.50", "C–Ru": "2.12 to 2.44", "H–Ru": "1.91 to 2.01"}, "to_the_nearest_other_copy_Å": "2.96 to 3.07", "mean_bader_charge_e": -0.58, "work_function_eV": 4.04, "largest_move_of_a_slab_atom_Å": 0.27, "structure_Å": "C 5.35 2.56 5.97; C 4.66 1.84 4.81; C 5.47 1.76 3.56; C 5.35 0.74 2.55; C 6.56 0.78 1.75; C 7.29 2.01 2.13; C 6.59 2.54 3.27; C 12.09 0.82 4.77; C 11.51 0.45 3.40; C 12.42 0.90 2.30; C 13.74 0.40 1.97; C 14.69 1.58 1.89; C 13.88 2.76 1.92; C 12.47 2.29 1.94; C -1.00 5.37 5.83; C -1.39 6.82 5.61; C -0.74 7.50 4.43; C -0.13 6.93 3.32; C 0.19 7.98 2.37; C -0.19 9.21 3.02; C -0.77 8.93 4.23; C 6.42 7.18 6.86; C 5.58 7.16 5.58; C 6.29 7.75 4.40; C 6.74 7.08 3.28; C 7.33 8.02 2.36; C 7.30 9.30 3.04; C 6.64 9.15 4.24; C 3.01 11.25 6.24; C 2.14 10.61 5.15; C 2.89 10.35 3.89; C 2.97 9.14 3.20; C 3.85 9.30 2.05; C 4.31 10.70 2.10; C 3.72 11.30 3.22; C 11.65 11.99 6.89; C 11.07 12.70 5.65; C 11.24 11.88 4.40; C 10.61 10.60 4.16; C 11.07 10.12 2.95; C 11.95 11.09 2.34; C 12.06 12.16 3.31; C 10.01 4.63 4.75; C 9.87 3.83 3.44; C 10.40 4.61 2.24; C 11.80 5.16 2.27; C 11.77 6.58 2.25; C 10.46 6.92 1.80; C 9.55 5.72 1.87; C 2.44 4.59 4.82; C 1.76 3.93 3.60; C 2.49 4.38 2.36; C 3.72 3.75 1.95; C 4.82 4.79 1.87; C 4.16 6.07 1.97; C 2.70 5.77 2.02"}}], "denser_layers": "The search stopped once further copies bound over 3.5 eV more weakly than a lone one on PET-MAD. Beyond 7 in the cell further copies bind over 3.5 eV more weakly than a lone one in rev-vdW-DF2, so those rows are forced packings. A real layer may saturate well before that.", "whether_the_methods_agree_on_further_copies": {"margin_eV": 0.05, "on_each_member's_sign": {"agree": 7, "disagree": 0}, "on_each_pair's_order": {"agree": 18, "disagree": 0, "too_close_to_tell": 3}}, "run_times": ["a search for a fragment's layers with the learned potential PET-MAD (256 atoms): 6,273 s on 16 vCPUs (Intel Xeon).", "anneals by molecular dynamics, and relaxations with a learned potential, and not DFT, 7 runs (128 to 240 atoms): 95 to 159 s each on one shared H100.", "relaxations with a learned potential, and not DFT, 7 runs (128 to 240 atoms): 2 to 4 s each on one shared H100.", "rev-vdW-DF2 relaxation of a slab in our DFT code, 30 runs (112 to 240 atoms): 59 to 3,645 s each on 16 vCPUs (AMD EPYC, Intel Xeon).", "rev-vdW-DF2 single point on a slab in our DFT code, with a search for lower electronic states, 7 runs (112 to 192 atoms): 66 to 2,032 s each on 16 vCPUs (AMD EPYC, Intel Xeon).", "r²SCAN+rVV10 single point on a slab in our DFT code, with a search for lower electronic states, 6 runs (112 to 192 atoms): 235 to 634 s each on 16 vCPUs (AMD EPYC, Intel Xeon).", "optB88-vdW single point on a slab in our DFT code, with a search for lower electronic states, 6 runs (112 to 192 atoms): 121 to 178 s each on 16 vCPUs (AMD EPYC, Intel Xeon).", "RPBE single point on a slab in our DFT code, with a search for lower electronic states, 6 runs (112 to 192 atoms): 74 to 308 s each on 16 vCPUs (AMD EPYC, Intel Xeon).", "rev-vdW-DF2 single point on a slab in our DFT code, with a search for lower electronic states, 2 runs (224 to 240 atoms): 350 to 979 s each on 32 vCPUs (AMD EPYC, Intel Xeon).", "r²SCAN+rVV10 single point on a slab in our DFT code, with a search for lower electronic states, 2 runs (224 to 240 atoms): 211 to 421 s each on 32 vCPUs (AMD EPYC, Intel Xeon).", "optB88-vdW single point on a slab in our DFT code, with a search for lower electronic states, 2 runs (224 to 240 atoms): 89 to 252 s each on 32 vCPUs (AMD EPYC, Intel Xeon).", "RPBE single point on a slab in our DFT code, with a search for lower electronic states, 2 runs (224 to 240 atoms): 63 to 79 s each on 32 vCPUs (AMD EPYC)."]}